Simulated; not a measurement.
{"formula": "Fe4Al13", "space_group": "C2/m", "property": "magnetic ground state among collinear orders", "method": {"name": "r²SCAN", "program": "dft", "known_error": "On metals of V to Ni other than oxides and halides in our tests, it told rightly whether a magnet has a net moment or is an antiferromagnet in 82 of 96, made strong magnets' net moments 14% too large on average, and gave moments to 13 of 22 that have no magnetic order."}, "notes": ["The moments are spins alone, and a site's is that within a sphere whose radius is about 0.4 of its atom's shortest bond.", "A label such as Fe1 counts that element's sites, in the structure's order.", "r²SCAN can give a metal moments that are too large, or that the real one lacks, and can choose the wrong order."], "caution": "Some of these results are doubtful; see the notes after them.", "structure": {"cell": {"a": 15.337, "b": 8.023, "c": 12.358, "beta": 107.76}, "sites": [["Fe", "4i", 0.0982, 0, 0.5152], ["Fe", "4i", 0.0981, 0, 0.8762], ["Fe", "4i", 0.4101, 0, 0.5123], ["Fe", "4i", 0.4154, 0, 0.1173], ["Fe", "8j", 0.1799, 0.2943, 0.2225], ["Al", "2a", 0, 0, 0], ["Al", "4h", 0, 0.2481, 0.5], ["Al", "4i", 0.0202, 0, 0.6702], ["Al", "4i", 0.1729, 0, 0.2168], ["Al", "4i", 0.1945, 0, 0.7279], ["Al", "4i", 0.2602, 0, 0.542], ["Al", "4i", 0.2631, 0, 0.9636], ["Al", "4i", 0.415, 0, 0.7128], ["Al", "4i", 0.426, 0, 0.9197], ["Al", "4i", 0.4329, 0, 0.3259], ["Al", "8j", 0.0076, 0.2327, 0.17], ["Al", "8j", 0.1325, 0.2104, 0.3903], ["Al", "8j", 0.1379, 0.2175, 0.0223], ["Al", "8j", 0.1786, 0.2816, 0.8346], ["Al", "8j", 0.1856, 0.2838, 0.6116]], "relaxed_in": "r²SCAN", "starting_structure": "a calculated one from the Materials Project"}, "values": {"magnetic_order": "antiferromagnetic", "kind_of_order_is_decided_in_this_method": true, "net_moment_μB_per_formula_unit": 0.0, "site_moments_μB": {"Fe1": [1.16, -1.16], "Fe2": [0.96, -0.96], "Fe3": [1.32, -1.32], "Fe4": [1.07, -1.07], "Fe5": [0.99, -0.99], "Al4": [0.05, -0.05]}, "list_of_orders": [{"order": "the ground state's order (spins opposed in none of the Fe1–Fe1 pairs at 2.87 Å, all of the Fe2–Fe4 pairs at 4.01 Å, all of the Fe1–Fe3 pairs at 4.01 Å, none of the Fe4–Fe4 pairs at 4.45 Å and none of the Fe1–Fe3 pairs at 4.79 Å)", "energy_meV_per_magnetic_atom": -5.9}, {"order": "spins opposed in none of the Fe1–Fe1 pairs at 2.87 Å, none of the Fe2–Fe4 pairs at 4.01 Å, none of the Fe1–Fe3 pairs at 4.01 Å, all of the Fe4–Fe4 pairs at 4.45 Å and all of the Fe1–Fe3 pairs at 4.79 Å (0.3 to 1.0 μB on only 2/3 of the Fe)", "energy_meV_per_magnetic_atom": -3.8}, {"order": "spins opposed in none of the Fe1–Fe1 pairs at 2.87 Å, none of the Fe2–Fe4 pairs at 4.01 Å, none of the Fe1–Fe3 pairs at 4.01 Å, none of the Fe4–Fe4 pairs at 4.45 Å and all of the Fe1–Fe3 pairs at 4.79 Å (0.4 to 1.0 μB on only 2/3 of the Fe)", "energy_meV_per_magnetic_atom": -3.5}, {"order": "parallel spins (0.4 to 1.0 μB on only half of the Fe)", "energy_meV_per_magnetic_atom": 0}, {"order": "spins opposed in all of the Fe1–Fe1 pairs at 2.87 Å, none of the Fe2–Fe4 pairs at 4.01 Å, all of the Fe1–Fe3 pairs at 4.01 Å, none of the Fe4–Fe4 pairs at 4.45 Å and none of the Fe1–Fe3 pairs at 4.79 Å (0.3 to 1.0 μB on Fe)", "energy_meV_per_magnetic_atom": 7.2}]}, "ground_state": {"method": "r²SCAN", "program": "dft", "energy_above_hull_meV_per_atom": 0}, "notes_on_the_results": {"notes": ["By their coarse meshes of k-points, the list's energies can be several meV off.", "Spins are parallel out to 3.30 Å, and opposed in all of the Fe2–Fe4 pairs at 4.02 Å and in all of the Fe1–Fe3 pairs at 4.02 Å.", "This is the lowest state found from 72 collinear starts. The list's distances and energies, per Fe, are from rougher runs with fewer k-points, on the structure relaxed from parallel spins. With the two compared states relaxed and with the full k-points, this state lies 9.3 meV per Fe below parallel spins. The list leaves out further states, from −2.0 up."]}}